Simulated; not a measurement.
{"formula": "HfRhZn11", "space_group": "C2/m", "property": "electric field gradients and quadrupole couplings", "method": {"name": "r²SCAN", "program": "dft", "known_error": "In our tests on 74 crystals, 83 quadrupole couplings of various elements lay typically 10% from the measured ones, and within 25% four times in five, though small ones can be far off."}, "notes": ["The gradients are for atoms at rest. Vzz is the tensor's principal value of largest size. A coupling is the size of eQVzz/h, for the isotope's tabulated quadrupole moment Q (Stone, IAEA, INDC(NDS)-0833, 2021). A site's number counts its element's sites in the structure's order.", "Spin–orbit coupling is left out, which can move the gradients at and beside Hf. In our tests it moved some heavy elements' by next to nothing, and Bi's in Bi₂Se₃ by over half."], "caution": "Some of these results are doubtful; see the notes after them.", "values": {"sites": {"Hf": {"Vzz_1e21_V_per_m2": -8.58, "asymmetry": 0.45, "isotope": "177Hf", "quadrupole_coupling_size_MHz": 699, "highest_NQR_line_MHz": 147}, "Rh": {"Vzz_1e21_V_per_m2": 2.03, "asymmetry": 0.7}, "Zn1": {"Vzz_1e21_V_per_m2": -7.31, "asymmetry": 0.55, "Vzz_axis": "towards a neighbouring Rh", "isotope": "67Zn", "quadrupole_coupling_size_MHz": 21.6, "highest_NQR_line_MHz": 6.14}, "Zn2": {"Vzz_1e21_V_per_m2": 1.44, "asymmetry": 0.61, "Vzz_axis": "at 61° to its shortest bond (to Zn)", "isotope": "67Zn", "quadrupole_coupling_size_MHz": 4.26, "highest_NQR_line_MHz": 1.2}, "Zn3": {"Vzz_1e21_V_per_m2": -4.2, "asymmetry": 0.72, "Vzz_axis": "towards a neighbouring Rh", "isotope": "67Zn", "quadrupole_coupling_size_MHz": 12.4, "highest_NQR_line_MHz": 3.44}, "Zn4": {"Vzz_1e21_V_per_m2": 4.16, "asymmetry": 0.78, "Vzz_axis": "at 80° to its shortest bond (to Rh)", "isotope": "67Zn", "quadrupole_coupling_size_MHz": 12.3, "highest_NQR_line_MHz": 3.37}}}, "structure": {"cell": {"a": 5.05, "b": 12.282, "c": 6.557, "beta": 111.58}, "sites": [["Hf", "2a", 0, 0, 0], ["Rh", "2c", 0, 0, 0.5], ["Zn", "2d", 0, 0.5, 0.5], ["Zn", "4e", 0.25, 0.25, 0], ["Zn", "8j", 0.1029, 0.3945, 0.2098], ["Zn", "8j", 0.16, 0.1736, 0.3511]], "relaxed_in": "r²SCAN", "starting_structure": "a calculated one from the Alexandria database"}, "ground_state": {"method": "r²SCAN", "program": "dft", "energy_above_hull_meV_per_atom": 59, "magnetic_order": "none"}, "notes_on_the_results": {"notes": ["At Hf and Rh, a coarser mesh of k-points may change the gradient by up to a quarter, or by 0.04 × 10²¹ V/m² where it is small."]}, "run_times": {"this_property": ["r²SCAN single point with electric field gradients, 2 runs (13 atoms): 15 s (480 k-points) and 23 s (1,120 k-points) on 16 vCPUs (AMD EPYC)."]}}